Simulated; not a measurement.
{"formula": "Sr2IrZn3", "space_group": "Fmmm", "property": "relaxed structure and formation energy", "method": {"name": "r²SCAN", "program": "dft", "known_error": "On alloys and other crystals with few anions or none in our tests, it missed measured formation enthalpies by 0.05 eV per atom and volumes by 1.5% on average. Its competing phases and elements may have used any of our builds. Put on one zero, their energies agreed within 0.13 meV per atom in nine of ten, but about one magnetic run in fifty ended in another state."}, "notes": ["A learned potential took the relaxation's first steps, and DFT finished it. No distortion of lower symmetry was looked for, except any that an order of spins or orbitals brings, so the crystal may be unstable against one.", "The values with spin–orbit coupling rest on a further run, with no atom moved. All the others leave it out.", "The hull is built from a list of measured and predicted phases of these elements, in the same method. Most of those were relaxed by a learned potential and then loosely by DFT, which in a few left the potential's cell as it was.", "In our tests the cohesive energies of 22 transition metals missed by 0.4 eV per atom on average, and a compound carries its elements' errors in proportion.", "The states at the Fermi level are averaged over about 0.1 eV.", "A label such as Sr1 counts that element's sites, in the structure's order.", "The formation energy is relative to fcc Sr (ferromagnetic in r²SCAN, unlike the real metal; the moments lower that metal by about 8 meV per Sr atom), fcc Ir and hcp Zn.", "Our list of phases has no other structure of this formula, so none was compared."], "values": {"formation_energy_eV_per_atom": -0.27, "energy_above_hull_meV_per_atom": 67, "cohesive_energy_eV_per_atom": 2.79, "band_gap_eV": 0.0, "states_at_fermi_level_per_eV_per_atom": 0.6, "unenhanced_sommerfeld_coefficient_mJ_per_K2_per_mol_of_atoms": 1.42, "density_g_per_cm3": 6.51, "volume_Å3_per_atom": 23.97, "magnetic_order": "none", "formation_energy_with_spin_orbit_eV_per_atom": -0.26, "band_gap_with_spin_orbit_eV": 0.0, "states_at_fermi_level_with_spin_orbit_per_eV_per_atom": 0.59, "dimensions_of_bonding": 3, "is_polar": false, "nearest_neighbours_Å": {"Ir–Zn": 2.47, "Sr–Ir": 3.21, "Sr–Zn": 3.28}, "neighbours": {"Sr1": "8 Zn (4 at 3.28 and 4 at 3.31 Å) and 4 Ir at 3.37 Å", "Sr2": "2 Ir at 3.21 Å and 10 Zn (4 at 3.30, 4 at 3.41 and 2 at 3.42 Å)", "Ir": "3 Zn at 2.47 Å and 6 Sr (2 at 3.21 and 4 at 3.37 Å)", "Zn1": "1 Ir at 2.47 Å, 2 Zn at 2.58 Å and 6 Sr (4 at 3.31 and 2 at 3.42 Å)", "Zn2": "1 Ir at 2.47 Å, 2 Zn at 2.55 and 2.58 Å and 6 Sr (2 at 3.28, 2 at 3.30 and 2 at 3.41 Å)"}, "lowest_mixture_of_other_formulas": [{"formula": "SrIrZn3", "space_group": "P4/nmm", "share_of_atoms": 0.5, "formation_energy_eV_per_atom": -0.379, "structure_is_from": "OQMD"}, {"formula": "Sr3IrZn2", "space_group": "Pnma", "share_of_atoms": 0.4, "formation_energy_eV_per_atom": -0.308, "structure_is_from": "Alexandria"}, {"formula": "SrZn2", "space_group": "Imma", "share_of_atoms": 0.1, "formation_energy_eV_per_atom": -0.246, "structure_is_from": "the Materials Project"}], "energy_above_that_mixture_meV_per_atom": 67}, "structure": {"cell": {"a": 8.727, "b": 8.838, "c": 14.916}, "sites": [["Sr", "8f", 0.25, 0.25, 0.25], ["Sr", "8g", 0.2428, 0, 0], ["Ir", "8i", 0, 0, 0.1616], ["Zn", "8i", 0, 0, 0.3272], ["Zn", "16m", 0, 0.2479, 0.0856]], "relaxed_in": "r²SCAN", "before_relaxation": {"source": "a calculated one from the Alexandria database", "space_group": "Fmmm", "cell": {"a": 8.735, "b": 8.965, "c": 15.106}, "sites": [["Sr", "8f", 0.25, 0.25, 0.25], ["Sr", "8g", 0.2415, 0, 0], ["Ir", "8i", 0, 0, 0.1607], ["Zn", "8i", 0, 0, 0.3267], ["Zn", "16m", 0, 0.2481, 0.0856]]}}, "notes_on_the_results": {"notes": ["No lower state came from starting with parallel spins."]}, "run_times": {"relaxation_and_ground_state": ["The learned potential PET-MAD, first guess at the structure, which DFT may not use (12 atoms): 17 s on 4 vCPUs (AMD EPYC).", "r²SCAN single point, 4 runs (12 atoms): from 10 s (128 k-points, light settings) to 28 s (128 k-points, spin-polarised, light settings) on 4 vCPUs, summing to 80 s.", "r²SCAN single point (12 atoms, 360 k-points): 11 s on 16 vCPUs (AMD EPYC).", "r²SCAN relaxation (12 atoms, 147 k-points, 5 steps): 13 s on 16 vCPUs (AMD EPYC).", "r²SCAN single point with band energies (12 atoms, 189 k-points, bands at 160 k-points): 15 s on 16 vCPUs (AMD EPYC).", "r²SCAN single point with density of states (12 atoms, 75 k-points, 600-point k-mesh for the density of states): 12 s on 16 vCPUs (AMD EPYC).", "r²SCAN+SOC single point with density of states (12 atoms, 75 k-points, 600-point k-mesh for the density of states): 38 s on 16 vCPUs (AMD EPYC).", "Together these used 30 vCPU-minutes."]}}